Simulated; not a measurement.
{"property": "migration barrier of a dopant or an impurity", "host": "LiTaO3", "host_structure": "rhombohedral", "guest": "W", "defect": "interstitial W", "charge": 6, "unpaired_electrons": 0, "choice_of_charge": "A rough first look in r²SCAN tried the charges +6, +5, +4, +3 and +2. This one was taken as the lowest of those over part of the gap. It needn't be the stable one at a given Fermi level.", "definition": "The highest point of the lowest path that was found on which the guest can travel without end in at least one direction, counted from the defect's lowest form (a form is a relaxed local minimum), at a fixed charge and spin. As for diffusion in equilibrium, the path needn't pass through that form, though a guest that starts there has to get out of it first. The guest may take a host atom's site while that atom stays beside it (within 3.3 Å for the lowest form, unless the path has a lower one, and about 4.7 Å on the way, or 0.3 Å more in the larger cell). It leaves out the energy to form the defect, and any trapping at others.", "method": "Plane-wave PAW DFT in our DFT code, on the host's r²SCAN lattice, with the supercell fixed and all atoms free. Forms were relaxed from many starts and joined by climbing-image elastic bands, in r²SCAN at 420 eV, in 80 sites with one mean-value k-point. The search then went on from its low forms and hops in 250 sites with the Γ point. In all it took 294 relaxations and 197 bands in r²SCAN. r²SCAN's barrier is from single points on the deciding structures, at 520 eV with one mean-value k-point. HSE06's adds to each of those the change from r²SCAN to HSE06 in the 80-site cell, where both relaxed the forms and the bands. HSE06 had no search of its own. The barrier has no spin polarisation. Single points at 420 eV, with the searches' k-points, then tested the lowest form and the highest saddle against r²SCAN's triplet and, if that lay under 2.5 eV above, against a start with opposite spins. Warnings about magnetism can come from those. A charged cell has a uniform background, and no correction, which would nearly cancel in a barrier. There is no zero-point, thermal, spin–orbit or added dispersion term.", "known_errors": "Against measured barriers of interstitials, r²SCAN missed 13 in covalent semiconductors, mostly silicon, by 0.11 eV on average (at worst 0.75 too low); 5 of H, Li and He in TiO₂, SnO₂ and In₂O₃ by 0.42 eV on average (at worst 1.15 too low); and 10 loosely measured ones, most in nitrides, by 0.43 eV on average (at worst 1.15 too low). HSE06 did about as well. None was of a halogen or in HfO₂, ZrO₂ or Al₂O₃, and a measured barrier can include trapping or be along a harder direction. The search can miss a lower form or path. A second one, with other random starts and twice the effort, moved 3 of 97 barriers by over 0.1 eV. VASP, on the same structures, came within 0.02 eV of 18 r²SCAN barriers of closed-shell defects in hosts with a gap, on average, and 0.11 at worst.", "doubts": ["Some of these results are doubtful; see the notes after them."], "migration_barrier_eV": {"r2SCAN": 4.52, "HSE06": 4.48}, "r2SCAN_barrier_is_for_travel": "in all three dimensions, to within about 0.05 eV", "directions": {"about": "These are r²SCAN's as relaxed, and those by extent count from form A. Directions and planes are in the conventional cell, and stand for their equivalents, which together may span more dimensions than one path does. All but the lowest had a lighter search, and so are upper bounds.", "r2SCAN_barriers_by_extent_of_travel_eV": {"within the (0 0 1) plane": 4.52, "in all three dimensions": 4.55}}, "path": {"about": "Structures and energies here are r²SCAN's as relaxed, before the final single points, and energies count from form A. A letter stands for all of a form's copies by symmetry, and a hop may be taken either way. Up to five of the lowest forms are listed, with those on the path. Other atoms than those named may lie well off their sites.", "forms": {"A": {"r2SCAN_energy_eV": 0.0, "is": "W on a site of Ta, with a displaced Li atom 3.0 Å from it, and a host atom on another element's site. Nearest to the guest are 6 O at 1.78 to 2.19 Å."}, "B": {"r2SCAN_energy_eV": 0.02, "is": "W on a site of Ta, with a displaced Li atom 3.6 Å from it, and a host atom on another element's site. Nearest to the guest are 5 O at 1.78 to 2.00 Å and 1 O at 2.20 Å."}, "C": {"r2SCAN_energy_eV": 0.03, "is": "W on a site of Ta, with a displaced Li atom 4.6 Å from it, and a host atom on another element's site. Nearest to the guest are 5 O at 1.77 to 2.02 Å."}, "D": {"r2SCAN_energy_eV": 0.05, "is": "W on a site of Ta, with a displaced Li atom 3.1 Å from it, and a host atom on another element's site. Nearest to the guest are 6 O at 1.77 to 2.21 Å."}, "E": {"r2SCAN_energy_eV": 0.08, "is": "W 0.3 Å from a site of Ta, with a displaced Li atom 2.5 Å from it, and a host atom on another element's site. Nearest to the guest are 6 O at 1.81 to 2.13 Å."}, "F": {"r2SCAN_energy_eV": 0.5, "is": "W 0.4 Å from a site of Ta, with a displaced Li atom 2.6 Å from it, and a host atom on another element's site. Nearest to the guest are 5 O at 1.79 to 2.03 Å and 1 O at 2.23 Å."}, "G": {"r2SCAN_energy_eV": 0.62, "is": "W on a site of Li, with a displaced Li atom 3.1 Å from it. Nearest to the guest are 6 O at 1.83 to 2.06 Å."}, "H": {"r2SCAN_energy_eV": 1.55, "is": "W on a site of Ta, with a displaced Ta atom 3.2 Å from it. Nearest to the guest are 6 O at 1.78 to 2.20 Å."}, "I": {"r2SCAN_energy_eV": 1.56, "is": "W on a site of Ta, with a displaced Li atom 4.0 Å from it, and a host atom on another element's site. Nearest to the guest are 6 O at 1.78 to 2.22 Å."}, "J": {"r2SCAN_energy_eV": 1.99, "is": "W 0.4 Å from a site of Li, with a displaced Li atom 2.3 Å from it. Nearest to the guest are 6 O at 1.89 to 1.94 Å and 1 Li at 2.34 Å."}}, "hops": [{"hop": 1, "between": ["A", "E"], "largest_moves": "Li by 3.0 Å and Li by 1.6 Å", "r2SCAN_energies_along_it_eV": [0.0, 0.22, 0.58, 0.86, 0.65, 0.36, 0.17, 0.08]}, {"hop": 2, "between": ["D", "E"], "largest_moves": "Li by 2.9 Å and Li by 1.6 Å", "r2SCAN_energies_along_it_eV": [0.05, 0.26, 0.59, 0.82, 0.71, 0.39, 0.21, 0.08]}, {"hop": 3, "between": ["B", "D"], "largest_moves": "Li by 3.7 Å", "r2SCAN_energies_along_it_eV": [0.02, 0.21, 0.58, 1.05, 1.37, 1.4, 1.27, 0.89, 0.29, 0.05]}, {"hop": 4, "between": ["C", "B"], "largest_moves": "Li by 3.0 Å and Li by 1.4 Å", "r2SCAN_energies_along_it_eV": [0.03, 0.25, 0.59, 0.75, 0.57, 0.22, 0.05, 0.02]}, {"hop": 5, "between": ["I", "C"], "largest_moves": "Li by 2.9 Å and Li by 1.3 Å", "r2SCAN_energies_along_it_eV": [1.56, 1.57, 1.62, 1.5, 1.09, 0.61, 0.18, 0.03]}, {"hop": 6, "between": ["H", "I"], "largest_moves": "Ta by 3.0 Å and Li by 1.9 Å", "r2SCAN_energies_along_it_eV": [1.55, 1.62, 1.66, 2.02, 3.01, 3.97, 4.25, 3.85, 2.4, 1.66, 1.56]}, {"hop": 7, "between": ["J", "H"], "largest_moves": "W by 2.8 Å, Ta by 2.7 Å and Li by 1.9 Å", "r2SCAN_energies_along_it_eV": [1.99, 2.6, 3.82, 3.84, 4.04, 4.02, 4.13, 4.33, 2.46, 1.76, 1.55]}, {"hop": 8, "between": ["H", "I"], "largest_moves": "Ta by 3.0 Å and Li by 1.8 Å", "r2SCAN_energies_along_it_eV": [1.55, 1.61, 1.79, 2.47, 3.74, 4.52, 3.75, 2.73, 2.03, 1.69, 1.56], "is_the_highest": true}], "a_sequence_of_hops_that_repeats": [1, 2, 3, 4, 5, 6, 7, 7, 8, 5, 4, 3, 2, 1], "at_the_highest_saddle": "Nearest to the guest are 3 O at 1.76 to 1.80 Å and 2 O at 2.03 to 2.15 Å.", "in_HSE06": "Its value is from another path than this one, which comes close in r²SCAN."}, "r2SCAN_as_relaxed_by_sites_in_the_supercell_eV": {"80": 4.57, "250": 4.52}, "structures": {"about": "The cells are the host's r²SCAN ones. The atoms are those within 4.5 Å of the guest, in Å from it, as r²SCAN relaxed them. The saddle needn't lie beside the lowest form.", "space_group": "R3c (161)", "conventional_cell_ang": [[5.137, 0.0, 0.0], [-2.568, 4.449, 0.0], [0.0, 0.0, 13.802]], "supercell_ang": [[0.0, 0.0, -13.802], [0.0, 14.829, 4.601], [12.842, 7.414, -4.601]], "lowest_form": ["W 0.00 0.00 0.00", "O -0.95 1.10 -1.02", "O 1.54 -0.04 -0.97", "O 0.62 1.19 1.27", "O -1.55 -0.39 1.22", "O -0.65 -1.72 -0.87", "O 0.86 -1.57 1.26", "Li 2.62 1.34 0.63", "Li -2.62 1.33 0.67", "Li -2.60 -1.60 -0.06", "Li 0.03 -0.14 3.09", "Ta 0.01 -3.16 0.55", "Li 0.03 2.83 -1.77", "O 1.92 2.70 -1.01", "Li 2.59 -1.65 -1.70", "O -3.43 -0.05 -1.02", "O -1.63 2.97 1.25", "Ta -0.05 2.89 2.31", "O 1.46 -3.30 -0.90", "O 0.91 1.51 -3.31", "O 3.53 -0.35 1.24", "Li -2.64 -1.67 -2.14", "Ta 2.59 1.35 -2.42", "O -1.79 -3.11 1.24", "Ta -2.65 1.29 -2.43", "O -1.94 -0.25 -3.34", "O 0.98 -1.79 -3.31", "Ta -2.63 -1.54 2.53", "Ta 2.72 -1.67 2.34", "O -0.94 1.51 3.56", "Li -0.02 -0.14 -3.99", "Ta 0.00 -3.14 -2.51", "O 1.93 -0.23 3.54", "O -0.98 -1.79 3.58", "O -3.19 2.68 -1.03", "O 4.09 1.12 -1.03", "O 1.00 4.07 1.26", "O -0.89 -4.31 -0.91", "O -1.58 2.58 -3.32"], "highest_saddle": ["W 0.00 0.00 0.00", "O -0.67 1.02 -1.27", "O 0.85 1.18 1.06", "O -1.43 -0.37 1.04", "O 1.77 -0.64 -0.75", "O -0.32 -1.92 -0.93", "O 0.89 -1.51 1.52", "Ta 1.38 -2.45 -0.07", "Li -2.45 1.29 1.49", "Li 2.87 1.21 0.50", "Li 0.18 -0.32 3.15", "Li 0.23 2.75 -1.92", "O -1.42 2.90 1.13", "Li -2.38 -1.73 -1.85", "O -3.27 -0.06 -1.21", "O 2.10 2.54 -1.15", "Ta 0.16 2.87 2.22", "O -0.75 1.40 3.35", "Ta -2.46 1.22 -2.58", "Ta -2.50 -1.86 2.23", "Li -0.07 -3.29 2.02", "O -1.74 -3.25 1.15", "O -1.73 -0.34 -3.46", "O 1.13 1.40 -3.45", "O 3.78 -0.40 1.24", "O -0.83 -1.98 3.43", "Li 3.03 -1.66 -2.14", "Li 0.18 -0.26 -4.06", "Ta 2.83 1.33 -2.60", "Ta 2.89 -1.60 2.44", "O 2.10 -0.25 3.52", "O 1.15 -1.92 -3.50", "O -2.99 2.64 -1.24", "O 1.92 -3.55 -1.49", "Ta 0.13 -3.34 -2.72", "O 1.20 4.00 1.12", "O 3.07 -2.96 0.84", "O -4.01 -1.54 1.12", "O 4.22 0.98 -1.15", "O -2.98 -0.26 3.35"]}, "notes_on_the_results": {"doubts": ["In r²SCAN a form with the displaced host atom further from the guest, or the host further rearranged, lies up to 0.2 eV below the lowest compact form. It isn't the zero here, so the barrier may be too low by that much, or the defect may break up before it travels.", "In r²SCAN the search met a form with two or more host atoms on other elements' sites, 3.4 eV under the path's top. It doesn't follow such forms, and a path through them could be lower.", "The lowest form's or the saddle's largest moves, in the smaller cell and then in HSE06, add up to over 0.8 Å, so HSE06's value is less sure."]}, "warnings_in_any_run_including_those_set_aside": {"cutoff_below_recommended": "The cutoff of 420 eV is below the recommended 500 eV.", "changed_orbitals": "An atom's p, d or f electrons moved to other orbitals or atoms between two SCF runs.", "changed_spin": "The magnetic moment of an atom or the cell changed by 0.1 Bohr magnetons between two SCF runs.", "neb_end_point": "The last end point has a residual force of 0.926 eV/Å, so the barrier from this end point is underestimated.", "neb_electronic_states": "The barrier may be based on energies from two different electronic states.", "barrier_in_doubt": "The path is highest at an end point, so it has no barrier, to the accuracy of force_tolerance.", "lost_moment": "An atom or the cell lost its initial magnetic moment."}, "run_times": ["a first look at one charge, with several r²SCAN relaxations side by side, in our DFT code (81 atoms): 338 s on 16 vCPUs (AMD EPYC).", "a stretch of the search, which is many r²SCAN relaxations and elastic bands, in our DFT code, 8 runs (81 to 251 atoms): 854 to 8,327 s each on 16 vCPUs (AMD EPYC).", "r²SCAN single point, in our DFT code, 2 runs (81 atoms): 13 to 15 s each on 16 vCPUs (AMD EPYC).", "r²SCAN single point, at the higher cutoff and on the finer mesh, in our DFT code, 6 runs (251 atoms): 53 to 68 s each on 16 vCPUs (AMD EPYC).", "relaxations in r²SCAN and then in HSE06, in our DFT code, 3 runs (81 atoms): 62 to 79 s each on 16 vCPUs (AMD EPYC).", "elastic bands in r²SCAN and then in HSE06, with their ends' relaxations, in our DFT code, 3 runs (81 atoms): 640 to 2,502 s each on 16 vCPUs (AMD EPYC).", "HSE06 single point, in our DFT code (81 atoms): 41 s on 16 vCPUs (AMD EPYC).", "r²SCAN single points that test a closed shell against spin-polarised states, in our DFT code, 3 runs (81 to 251 atoms): 50 to 151 s each on 16 vCPUs (AMD EPYC)."]}